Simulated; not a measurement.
{"title": "A matched pair for the selective deposition of TiO₂: TiCl₄, with AcOH as the inhibitor, on TiN(100) and on SiO₂", "precursor": "TiCl₄ [titanium tetrachloride]", "inhibitor": "AcOH [acetic acid]", "co-reactant": "H₂O [water]", "series": ["Selective deposition: each precursor, after AcOH [acetic acid], on two surfaces. The first is bare TiN(100), and the second is amorphous SiO₂ with 4.1 OH per nm²", "Selective deposition: TiCl₄ [titanium tetrachloride], after each inhibitor, on two surfaces. The first is bare TiN(100), and the second is amorphous SiO₂ with 4.1 OH per nm²"], "method": "Plane-wave PAW DFT, on periodic slabs. Learned potentials quenched any glass and proposed the poses and paths, and r²SCAN+rVV10 refined the lowest, so it gives the structures, bond lengths and charges. The other functionals' energies are single points on those structures, with hybrids only where the slab has a gap. A lower pose or path may exist, and only a few sorts of first reaction were searched. On a layer those were up to three sorts at what is left of the surface, and one attack on the inhibitor.", "known_errors": "Such calculations failed our test of whether they predict a measured selectivity. A kinetic rule, which we fixed beforehand, turned their energies into a call of growth on one surface, on the other, or with no selectivity. It was right for 22 of 50 published cases (44%), where always saying “no selectivity” is right for 25. Of the 25 selective cases it got 6 and had 3 backwards, and it called 9 of the other 25 selective. Where all the functionals agreed it was right for 19 of 38. On 24 further cases it got 11, as does that same guess. This tests the slabs, the energies and that rule together, and says nothing of any one energy's accuracy. The simpler comparisons of rates that are given here weren't tested themselves, and neither they nor the methods' agreement should be read as a forecast of whether or where a film grows. Each surface is one small, ideal patch, which is taken to stay as it is. A rate is that of the most reactive site that was found, however scarce, so a face with few such sites can seem as reactive as one with many. Steps, grain boundaries, dirt, later reactions, the precursor's decomposition in the gas and the growth of nuclei are left out, so a ratio of first steps' rates isn't a film's selectivity. This method's transition states missed our check against measurements: r²SCAN+rVV10 put 18 of 19, mostly of small molecules on silicon and metals, lower against the gas than experiments do, and was off by 0.38 eV on average (76% of their mean size, or 3.7 decades in a rate at 250 °C), and rev-vdW-DF2 by 0.30 eV (59%). A second check judged r²SCAN+rVV10's mean errors by pass marks that we fixed beforehand. Its measurements are mostly of small molecules, and its desorptions mostly of weakly bound ones, near 200 K. The 55 free-energy barriers to desorption from metals were 22% off, mostly too high, which passes, but is no better than guessing one value for all (rev-vdW-DF2 was 30% off, mostly too low, and misses). Without Au and Ag r²SCAN+rVV10's error is 32%, which would miss. The 31 on bare oxides and graphite were 18% off, which passes (rev-vdW-DF2 was 29% off, and misses). The 20 prefactors of desorption were 1.5 decades off, mostly too high, which only just passes, but is no better than guessing one value for all. The 16 free-energy barriers to a first reaction on metals were 26% off, mostly too low, which misses (rev-vdW-DF2 was 26% off, mostly too low, and misses). The 14 free-energy barriers to a layer's decomposition on metals were 51% off, mostly too high, which misses, and is no better than guessing one value for all (rev-vdW-DF2 was 50% off, and misses). The worst was four times too high, in a perfect layer that left its fragments no free site, and 3 more layers gave no value. The 10 chances that a precursor reacts at a collision were 4.2 decades off, too high in 8, which misses, and is no better than guessing one value for all (rev-vdW-DF2 was 4.0 decades off, too high in 8, and misses). About half of those references are our estimates from the dose that saturates a face, whereas the calculation is for its best site. The 12 chances that H₂ or CH₄ reacts at a collision with a metal were 1.6 decades off, too high in 12, which passes (rev-vdW-DF2 was 1.0 decades off, too high in 10, and passes). The 43 full layers' densities were 27% off, which misses. On metals the outcome was right for 42 of 43 molecules that react on heating, and 18 of 27 that leave whole, which misses. Another 5 of its slowest cases hadn't ended. No rate was checked for a precursor of Mo, Ru or Hf, on a native oxide, or for any precursor on a layer. The SiO₂ slab isn't in its lowest form. The values here count from the slab as it was prepared, unless they say otherwise.", "definitions": "Energies are electronic ones, in eV, with no zero-point term. A binding energy, a top and a reaction energy count from the surface and the molecule apart, and are negative where they lie lower. A reaction's top is its highest saddle, or what stands in for one, and its products may lie higher still. Its barrier is that top above the whole molecule's bound state, as it's given. No barrier was searched between that state and the gas or a path's start, so the desorption barrier is taken as the binding's size. A reaction's values are those of the site where its path was followed, and its product may lie lower at another. A table of the fastest reaction's rates takes each method's own fastest at each temperature. But on a layer each reaction's way in from the gas was followed too, and gives the top where it's the harder step. A layer's loss counts from the intact layer, with any co-reactant apart. It's that of one of the better-held molecules, so a weaker one may go sooner, and the last ones later. A method that has no value for it is given r²SCAN+rVV10's in the fates. Those and the uptakes are a freshly dosed layer's, before any co-reactant. A star marks what is bound to the surface, and ·H a molecule or ligand that has taken up a hydrogen.", "rates": {"about": "Rates are by transition-state theory, from each named method's energies on r²SCAN+rVV10's structures, with a value for each temperature. The spread is the range of the methods' logarithms. rev-vdW-DF2 and optB88-vdW are close kin, so their agreement shows little. Gases are ideal, with their translation, rigid rotation, symmetry number and spin. Calculated vibrations are r²SCAN+rVV10's harmonic ones, of the whole molecule and of the surface's light atoms that it engages. A small imaginary one counts as real, and any under 50 cm⁻¹ is raised to that. Vibrations from the clean face are r²SCAN+rVV10's harmonic ones for the same sort of state without the inhibitor, so they leave out any entropy that crowding takes. Estimated vibrations come from a rule of ours, which turns a gas's rigid motions into soft vibrations and is fitted to calculated ones, so their prefactors are only typical ones. On 919 calculated states, most of them outside that fit, it misses the free energy's thermal part by 12% on average (about 13-fold in a rate at 280 °C), and by far more with bulky ligands, so it's shifted to match a like calculated state where there is one. Every site is taken to cover 0.2 nm², to match the calculated one, to ignore its neighbours and to trap each molecule that strikes it while it's empty. Desorption follows from that by detailed balance. “At once” marks a constant over kT/h, about 10¹³ s⁻¹, where this theory fails and no spread is given. A reaction's rate is how fast an unreacted site is converted for good, if that were its only reaction. A product can fall back until its by-product leaves, or until a further step uses it up, which is assumed to take a second. Only the time that a site spends unreacted is counted, so a rate can exceed that step's. A layer's group that leaves as a molecule counts as lost only once it's in the gas. An H atom that splits off an arriving molecule on a metal is assumed not to return. The rate includes the wait for a molecule, so it can't exceed the collisions, and methods that all reach that limit may still differ on the barrier. Tunnelling, other conformers and a weakly bound molecule's free gliding are left out, so the spread isn't the whole error. These are single steps on an ideal face, and not rates of growth.", "celsius": [150, 250, 350], "pressures_Pa": {"precursor": 10, "inhibitor": 100, "co-reactant": 100}}, "surfaces": {"TiN(100)": {"is": "bare TiN(100)", "work_function_eV": {"r²SCAN+rVV10": 2.79}}, "SiO₂": {"is": "amorphous SiO₂ with 4.1 OH per nm²", "note": "This is one patch of 1.5 nm² of one glass, whose sites differ from each other and from other patches'. It has strained small rings, and hollows about 5 Å deep.", "slab's_band_edges_from_the_vacuum_eV": {"r²SCAN+rVV10": {"highest_filled": -8.15, "lowest_empty": -1.93}, "HSE06-D3(BJ)": {"highest_filled": -9.09, "lowest_empty": -1.75}}}}, "precursor_on_the_clean_surfaces": {"TiN(100)": {"cell": "1.16 nm², 104 atoms before the gas, 3×3 k-points and 510 eV", "whole_molecule": {"held_by": "1 bond between its Ti and the face's N and 4 bonds between its Cl and the face's Ti", "shortest_distances_Å": {"its Ti to the face's N": 1.95, "its Cl to the face's Ti": 2.5}, "its_most_stretched_bond": "Ti–Cl, by 10%", "bader_charge_of_the_bound_molecule_e": -0.97, "binding_energy_eV": {"r²SCAN+rVV10": -4.39, "rev-vdW-DF2": -3.84, "optB88-vdW": -4.01, "spread": "0.55 eV (13%)"}, "vibrations": "calculated", "desorption": {"log10_prefactor_per_second_at_250_C": 18.5, "log10_rate_constant_per_second": {"r²SCAN+rVV10": [-32.5, -22.7, -16.1], "rev-vdW-DF2": [-25.9, -17.4, -11.7], "optB88-vdW": [-27.9, -19.0, -13.0], "spread": [6.6, 5.3, 4.4]}}}, "fastest_reaction_by_r²SCAN+rVV10_at_250_C": {"equation": "TiCl₄ → TiCl₃* + Cl*", "doubts": ["Some of these results are doubtful; see the notes after them."], "sort": "scission of its Ti–Cl bond", "lengths_at_its_top_Å": {"Ti–Cl, parting": 3.87}, "bader_charge_of_the_gas's_atoms_at_its_end_e": -1.14, "barrier_eV": {"r²SCAN+rVV10": 1.26, "rev-vdW-DF2": 1.23, "optB88-vdW": 1.2, "spread": "0.06 eV (5%)"}, "top_eV": {"r²SCAN+rVV10": -3.12, "rev-vdW-DF2": -2.61, "optB88-vdW": -2.8, "spread": "0.51 eV (16%)"}, "reaction_energy_eV": {"r²SCAN+rVV10": -3.37, "rev-vdW-DF2": -2.76, "optB88-vdW": -2.97, "spread": "0.61 eV (18%)"}, "vibrations": "calculated", "log10_prefactor_per_second_at_250_C": 13.4, "notes_on_the_results": {"doubts": ["By r²SCAN+rVV10 at 250 °C its product mostly falls back, so its rate rests on the assumed further step, and would be higher if that is quicker."]}}, "log10_rate_of_the_fastest_reaction_per_site_per_second": {"r²SCAN+rVV10": [-10.8, -8.5, -6.9], "rev-vdW-DF2": [-11.6, -9.2, -7.5], "optB88-vdW": [-11.1, -8.7, -7.1], "spread": [0.8, 0.7, 0.6]}}, "SiO₂": "It isn't given here."}, "inhibitor_on_the_clean_surfaces": {"TiN(100)": {"cell": "1.16 nm², 104 atoms before the gas, 3×3 k-points and 540 eV", "doubts": ["Some of these results are doubtful; see the notes after them."], "whole_molecule": {"held_by": "1 bond between its O and the face's Ti and 1 hydrogen bond between its H and the face's N", "shortest_distances_Å": {"its O to the face's Ti": 2.17, "its H to the face's N": 1.56}, "its_most_stretched_bond": "O–H, by 9%", "bader_charge_of_the_bound_molecule_e": -0.11, "binding_energy_eV": {"r²SCAN+rVV10": -1.21, "rev-vdW-DF2": -1.04, "optB88-vdW": -1.12, "spread": "0.17 eV (14%)"}, "vibrations": "calculated", "desorption": {"log10_prefactor_per_second_at_250_C": 17.2, "log10_rate_constant_per_second": {"r²SCAN+rVV10": [3.3, 5.9, 7.7], "rev-vdW-DF2": [5.2, 7.5, 9.1], "optB88-vdW": [4.4, 6.8, 8.5], "spread": [1.9, 1.6, 1.4]}}}, "fastest_reaction_by_r²SCAN+rVV10_at_250_C": {"equation": "AcOH → OAc* + H*, by O–H scission, with the H going to the face's N", "sort": "scission of its O–H bond at the face's N", "lengths_at_its_top_Å": {"O–H, parting": 1.17, "H–N, forming": 1.35}, "bader_charge_of_the_gas's_atoms_at_its_end_e": -0.4, "barrier_eV": {"r²SCAN+rVV10": 0.02, "rev-vdW-DF2": 0.03, "optB88-vdW": 0.04, "spread": "0.02 eV"}, "top_eV": {"r²SCAN+rVV10": -1.19, "rev-vdW-DF2": -1.01, "optB88-vdW": -1.08, "spread": "0.18 eV (15%)"}, "reaction_energy_eV": {"r²SCAN+rVV10": -1.87, "rev-vdW-DF2": -1.57, "optB88-vdW": -1.7, "spread": "0.30 eV (16%)"}, "vibrations": "calculated"}, "log10_rate_of_the_fastest_reaction_per_site_per_second": {"r²SCAN+rVV10": [5.5, 5.5, 5.4], "rev-vdW-DF2": [5.5, 5.5, 5.4], "optB88-vdW": [5.5, 5.5, 5.4], "spread": [0.0, 0.0, 0.0]}, "notes_on_the_results": {"doubts": ["The program warned of the electronic state or energy of the bound molecule (density in vacuum)."]}}, "SiO₂": {"cell": "1.45 nm², 101 atoms before the gas, 1×1 k-points and 540 eV", "whole_molecule": {"held_by": "2 hydrogen bonds between its O and the face's H and 1 hydrogen bond between its H and the face's O", "shortest_distances_Å": {"its O to the face's H": 1.74, "its H to the face's O": 1.82}, "bader_charge_of_the_bound_molecule_e": 0.03, "binding_energy_eV": {"r²SCAN+rVV10": -1.1, "rev-vdW-DF2": -1.05, "optB88-vdW": -1.18, "HSE06-D3(BJ)": -1.12, "ωB97M-V": -1.06, "spread": "0.13 eV (12%)"}, "vibrations": "calculated", "desorption": {"log10_prefactor_per_second_at_250_C": 17.8, "log10_rate_constant_per_second": {"r²SCAN+rVV10": [5.9, 8.2, 9.7], "rev-vdW-DF2": [6.5, 8.7, 10.1], "optB88-vdW": [4.9, 7.4, 9.0], "HSE06-D3(BJ)": [5.7, 8.0, 9.6], "ωB97M-V": [6.4, 8.6, 10.0], "spread": [1.6, 1.3, 1.1]}}}, "fastest_reaction_by_r²SCAN+rVV10_at_250_C": {"equation": "OH* + AcOH → OAc* + H₂O", "sort": "condensation of its O–H with the face's O–H group", "lengths_at_its_top_Å": {"O–H, parting": 1.17, "Si–O, parting": 1.78, "H–O, forming": 1.22, "Si–O, forming": 1.84}, "barrier_eV": {"r²SCAN+rVV10": 1.08, "rev-vdW-DF2": 1.09, "optB88-vdW": 1.15, "HSE06-D3(BJ)": 1.16, "ωB97M-V": 1.15, "spread": "0.08 eV (7%)"}, "top_eV": {"r²SCAN+rVV10": -0.02, "rev-vdW-DF2": 0.04, "optB88-vdW": -0.04, "HSE06-D3(BJ)": 0.04, "ωB97M-V": 0.09, "spread": "0.13 eV"}, "reaction_energy_with_the_by_product_in_the_gas_eV": {"r²SCAN+rVV10": 0.02, "rev-vdW-DF2": 0.08, "optB88-vdW": -0.01, "HSE06-D3(BJ)": 0.03, "ωB97M-V": -0.02, "spread": "0.10 eV"}, "the_same_with_the_product_settled_to_a_lower_form_which_the_rates_do_not_use_eV": {"r²SCAN+rVV10": -0.14, "rev-vdW-DF2": -0.14, "optB88-vdW": -0.2, "HSE06-D3(BJ)": -0.17, "ωB97M-V": -0.16, "spread": "0.06 eV (43%)"}, "desorption_barrier_of_the_by_product_eV": {"r²SCAN+rVV10": 0.55, "rev-vdW-DF2": 0.53, "optB88-vdW": 0.59, "HSE06-D3(BJ)": 0.54, "ωB97M-V": 0.48, "spread": "0.11 eV (20%)"}, "vibrations": "calculated", "log10_prefactor_per_second_at_250_C": 12.2}, "log10_rate_of_the_fastest_reaction_per_site_per_second": {"r²SCAN+rVV10": [-0.1, 0.0, 0.0], "rev-vdW-DF2": [-0.7, -0.6, -0.6], "optB88-vdW": [-0.5, 0.1, 0.1], "HSE06-D3(BJ)": [-0.9, -0.6, -0.6], "ωB97M-V": [-1.3, -1.1, -0.9], "spread": [1.2, 1.2, 1.0]}, "other_reactions": [{"equation": "AcOH → OAc* + H*, by O–H scission, opening one of the face's Si–O bonds", "doubts": ["Its top is the highest structure on the lowest way through all that DFT's search calculated, and may be no true saddle.", "Some of these results are doubtful; see the notes after them."], "r²SCAN+rVV10": {"top_eV": -0.06, "reaction_energy_eV": -0.92}, "notes_on_the_results": {"doubts": ["At 250 °C its product mostly falls back.", "Its top has no imaginary vibration among the atoms that were moved, so it's very flat, or needs more of the face to move."]}}]}}, "inhibitor_layers": {"TiN(100)": {"form": "a layer of C₂H₃O₂ from AcOH, held by O–Ti bonds (AcOH → C₂H₃O₂* + ½ H₂)", "molecules_in_the_cell": 10, "molecules_per_nm2": 5.6, "height_Å": 4.5, "bonds_to_the_face": {"O–Ti": {"for_each_molecule": 2.0, "mean_Å": 2.05}}, "share_of_the_face_hidden_from_above": 0.87, "widest_opening_from_above_Å": 1.7, "widest_opening_with_one_missing_Å": 4.1, "energy_of_adding_the_first_eV": {"r²SCAN+rVV10": -2.52, "rev-vdW-DF2": -2.22, "optB88-vdW": -2.38, "spread": "0.30 eV (12%)"}, "loss_by_heat": {"equation": "C₂H₃O₂* → C₂H₃O* + O*", "doubts": ["An acid's layer on a metal may also decompose by C–H scission, which wasn't searched, and so may go far sooner than this.", "Some of these results are doubtful; see the notes after them."], "top_eV": {"r²SCAN+rVV10": 2.25, "rev-vdW-DF2": 2.33, "optB88-vdW": 2.22, "spread": "0.11 eV (5%)"}, "reaction_energy_eV": {"r²SCAN+rVV10": 1.97, "rev-vdW-DF2": 2.08, "optB88-vdW": 1.93, "spread": "0.15 eV (8%)"}, "vibrations": "calculated and estimated", "log10_rate_of_crossing_its_top_per_molecule_per_second": {"r²SCAN+rVV10": [-13.0, -7.9, -4.5], "rev-vdW-DF2": [-13.8, -8.6, -5.1], "optB88-vdW": [-12.5, -7.6, -4.2], "spread": [1.3, 1.0, 0.9]}, "notes_on_the_results": {"doubts": ["By r²SCAN+rVV10 at 250 °C its product mostly falls back, so its rate of crossing is an upper limit on its decomposing by this path.", "In C₂H₃O₂* → C₂H₃O* + O* nothing was followed to the gas. Its products lie where the path ended, which may be far above their lowest places. So the molecule may decompose nearly as fast as it crosses that top."]}}, "loss_by_H₂O": {"equation": "C₂H₃O₂* + H₂O → AcOH + OH*", "doubts": ["Some of these results are doubtful; see the notes after them."], "top_eV": {"r²SCAN+rVV10": 0.61, "rev-vdW-DF2": 0.69, "optB88-vdW": 0.64, "spread": "0.08 eV (13%)"}, "note": "In r²SCAN+rVV10 its top is crossed far faster than this, and the rate is set by the escape of what leaves.", "reaction_energy_with_the_by_product_adsorbed_eV": {"r²SCAN+rVV10": 0.46, "rev-vdW-DF2": 0.58, "optB88-vdW": 0.5, "spread": "0.12 eV (26%)"}, "reaction_energy_with_the_by_product_in_the_gas_eV": {"r²SCAN+rVV10": 1.49, "rev-vdW-DF2": 1.41, "optB88-vdW": 1.52, "spread": "0.11 eV (7%)"}, "vibrations": "calculated", "log10_rate_per_molecule_per_second": {"r²SCAN+rVV10": [-10.3, -6.9, -4.7], "rev-vdW-DF2": [-9.4, -6.3, -4.3], "optB88-vdW": [-10.7, -7.3, -5.0], "spread": [1.3, 1.0, 0.7]}, "notes_on_the_results": {"doubts": ["A stretch of its way has no located saddle, and a higher one may lie there.", "Its saddle is very loose, or another motion's."]}}}, "SiO₂": {"form": "a layer of C₂H₃O₂ from AcOH, held by O–Si bonds, in place of some of the face's OH (AcOH + OH* → C₂H₃O₂* + H₂O)", "molecules_in_the_cell": 5, "molecules_per_nm2": 3.4, "height_Å": 2.2, "bonds_to_the_face": {"O–Si": {"for_each_molecule": 1.0, "mean_Å": 1.65}}, "hydrogen_bonds": {"the face's O–H to its O": {"for_each_molecule": 0.2, "mean_Å": 1.73}}, "share_of_the_face_hidden_from_above": 0.6, "widest_opening_from_above_Å": 4.5, "widest_opening_with_one_missing_Å": 7.0, "face's_protons_left_in_the_cell": {"O–H": 1}, "energy_of_adding_the_first_eV": {"r²SCAN+rVV10": -0.14, "rev-vdW-DF2": -0.14, "optB88-vdW": -0.2, "HSE06-D3(BJ)": -0.17, "ωB97M-V": -0.16, "spread": "0.06 eV (43%)"}, "loss_by_heat": {"equation": "C₂H₃O₂* + H* → AcOH", "doubts": ["Some of these results are doubtful; see the notes after them."], "top_eV": {"r²SCAN+rVV10": 1.04, "rev-vdW-DF2": 0.92, "optB88-vdW": 0.96, "HSE06-D3(BJ)": 1.13, "ωB97M-V": 1.04, "spread": "0.21 eV (20%)"}, "reaction_energy_with_the_by_product_in_the_gas_eV": {"r²SCAN+rVV10": 1.58, "rev-vdW-DF2": 1.35, "optB88-vdW": 1.54, "HSE06-D3(BJ)": 1.57, "ωB97M-V": 1.6, "spread": "0.25 eV (16%)"}, "vibrations": "calculated", "log10_rate_per_molecule_per_second": {"r²SCAN+rVV10": [0.2, 3.3, 5.2], "rev-vdW-DF2": [2.6, 4.8, 6.3], "optB88-vdW": [0.8, 3.9, 5.8], "HSE06-D3(BJ)": [0.0, 2.8, 4.6], "ωB97M-V": [0.0, 3.3, 5.2], "spread": [2.6, 2.0, 1.7]}, "notes_on_the_results": {"doubts": ["The step C₂H₃O₂* + H* → AcOH uses up a cell's 1 remaining acidic H, so by itself it can take at most 1 of its 5 molecules, and only thins the layer.", "The layer is crowded, in that its weakest molecule gains 0.3 eV less than a lone one in r²SCAN+rVV10. Any one molecule's loss can relieve that, so a fast loss may only thin the layer."]}}, "loss_by_H₂O": {"equation": "C₂H₃O₂* + H₂O → AcOH + OH*", "doubts": ["Some of these results are doubtful; see the notes after them."], "top_eV": {"r²SCAN+rVV10": -0.09, "rev-vdW-DF2": -0.03, "optB88-vdW": -0.02, "HSE06-D3(BJ)": 0.04, "ωB97M-V": 0.1, "spread": "0.19 eV"}, "reaction_energy_with_the_by_product_in_the_gas_eV": {"r²SCAN+rVV10": 0.1, "rev-vdW-DF2": 0.1, "optB88-vdW": 0.23, "HSE06-D3(BJ)": 0.15, "ωB97M-V": 0.18, "spread": "0.13 eV (130%)"}, "vibrations": "calculated", "log10_rate_per_molecule_per_second": {"r²SCAN+rVV10": [2.2, 2.0, 1.9], "rev-vdW-DF2": [1.5, 1.4, 1.3], "optB88-vdW": [1.3, 1.3, 1.2], "HSE06-D3(BJ)": [0.7, 0.7, 0.8], "ωB97M-V": [-0.1, 0.1, 0.3], "spread": [2.3, 1.9, 1.6]}, "notes_on_the_results": {"doubts": ["One of its bonds parts where no saddle was located, so its saddle is that of another stage.", "The layer is crowded, in that its weakest molecule gains 0.3 eV less than a lone one in r²SCAN+rVV10. Any one molecule's loss can relieve that, so a fast loss may only thin the layer."]}}}}, "precursor_on_a_full_layer": {"TiN(100)": {"cell": "1.78 nm², with 230 atoms in the slab and its layer, 2×2 k-points and a cutoff of 540 eV", "doubts": ["Some of these results are doubtful; see the notes after them."], "not_searched": ["The products of scission of its Ti–Cl bond didn't keep their bonds as DFT relaxed them."], "whole_molecule": {"held_by": "the charge that it has traded with the surface, with no bond or hydrogen bond, going by distances", "shortest_distances_Å": {"its Cl to an inhibitor's H": 2.7}, "height_of_its_Ti_above_the_undisturbed_layer's_highest_heavy_atom_Å": 3.3, "bader_charge_of_the_bound_molecule_e": -0.49, "binding_energy_eV": {"r²SCAN+rVV10": -0.78, "rev-vdW-DF2": -0.58, "optB88-vdW": -0.75, "spread": "0.20 eV (26%)"}, "vibrations": "estimated", "desorption": {"log10_prefactor_per_second_at_250_C": 16.2, "log10_rate_constant_per_second": {"r²SCAN+rVV10": [8.2, 9.8, 10.8], "rev-vdW-DF2": [10.6, 11.7, 12.4], "optB88-vdW": [8.5, 10.0, 11.0], "spread": [2.4, 1.9, 1.6]}}}, "fastest_reaction_by_r²SCAN+rVV10_at_250_C": {"equation": "[C₂H₃O₂]* + TiCl₄ → Cl* + [C₂H₃O₂]TiCl₃*, where the inhibitor's group is in square brackets", "doubts": ["Some of these results are doubtful; see the notes after them."], "sort": "an attack at the O that anchors the inhibitor, with a ligand going to the face's Ti", "lengths_at_its_top_Å": {"Ti–Cl, parting": 2.82, "Ti–O, forming": 1.9, "Cl–Ti, forming": 2.45}, "barrier_eV": {"r²SCAN+rVV10": 0.51, "rev-vdW-DF2": 0.63, "optB88-vdW": 0.54, "spread": "0.12 eV (24%)"}, "top_eV": {"r²SCAN+rVV10": -0.27, "rev-vdW-DF2": 0.05, "optB88-vdW": -0.22, "spread": "0.32 eV (119%)"}, "reaction_energy_eV": {"r²SCAN+rVV10": -0.4, "rev-vdW-DF2": -0.08, "optB88-vdW": -0.34, "spread": "0.32 eV (80%)"}, "vibrations": "estimated", "log10_prefactor_per_second_at_250_C": 11.1, "notes_on_the_results": {"doubts": ["By r²SCAN+rVV10 at 250 °C its product mostly falls back, so its rate rests on the assumed further step, and would be higher if that is quicker.", "Its saddle wasn't followed down to the reactants and the products."]}}, "log10_rate_of_the_fastest_reaction_per_site_per_second": {"r²SCAN+rVV10": [-9.8, -10.7, -11.2], "rev-vdW-DF2": [-13.7, -13.8, -13.8], "optB88-vdW": [-10.6, -11.3, -11.7], "spread": [3.9, 3.1, 2.6]}, "notes_on_the_results": {"doubts": ["The bound precursor is partly or wholly an ion, with no bond to the face or the layer. Such ions repel, so this binding holds only for about one to a cell, and doesn't show that they would fill the sites. No hybrid checked that transfer of charge, which semilocal functionals tend to overstate."]}}, "SiO₂": {"note": "These take the layer as given, though r²SCAN+rVV10 doesn't show it to stay at 150 or 250 or 350 °C.", "cell": "1.45 nm², with 126 atoms in the slab and its layer, 1×1 k-points and a cutoff of 540 eV", "whole_molecule": {"held_by": "bonding of its Ti to an inhibitor's O", "shortest_distances_Å": {"its Ti to an inhibitor's O": 2.14}, "height_of_its_Ti_above_the_undisturbed_layer's_highest_heavy_atom_Å": -0.2, "bader_charge_of_the_bound_molecule_e": -0.06, "binding_energy_eV": {"r²SCAN+rVV10": -0.85, "rev-vdW-DF2": -0.66, "optB88-vdW": -0.88, "HSE06-D3(BJ)": -0.87, "ωB97M-V": -0.87, "spread": "0.22 eV (26%)"}, "vibrations": "estimated", "desorption": {"log10_prefactor_per_second_at_250_C": 17.6, "log10_rate_constant_per_second": {"r²SCAN+rVV10": [7.7, 9.6, 10.9], "rev-vdW-DF2": [9.9, 11.4, 12.4], "optB88-vdW": [7.3, 9.3, 10.6], "HSE06-D3(BJ)": [7.4, 9.4, 10.7], "ωB97M-V": [7.4, 9.4, 10.7], "spread": [2.6, 2.1, 1.8]}}}, "fastest_reaction_by_r²SCAN+rVV10_at_250_C": {"equation": "O–H* + TiCl₄ → O–TiCl₃* + HCl", "sort": "exchange of its Cl with the face's O–H", "lengths_at_its_top_Å": {"O–H, parting": 1.58, "H–Cl, forming": 1.36, "Ti–O, forming": 2.03}, "barrier_eV": {"r²SCAN+rVV10": 1.39, "rev-vdW-DF2": 1.43, "optB88-vdW": 1.42, "HSE06-D3(BJ)": 1.52, "ωB97M-V": 1.42, "spread": "0.13 eV (9%)"}, "top_eV": {"r²SCAN+rVV10": 0.54, "rev-vdW-DF2": 0.77, "optB88-vdW": 0.54, "HSE06-D3(BJ)": 0.65, "ωB97M-V": 0.55, "spread": "0.23 eV (43%)"}, "reaction_energy_with_the_by_product_in_the_gas_eV": {"r²SCAN+rVV10": 0.15, "rev-vdW-DF2": 0.32, "optB88-vdW": 0.13, "HSE06-D3(BJ)": 0.11, "ωB97M-V": 0.02, "spread": "0.30 eV (200%)"}, "desorption_barrier_of_the_by_product_eV": {"r²SCAN+rVV10": 0.19, "rev-vdW-DF2": 0.14, "optB88-vdW": 0.2, "HSE06-D3(BJ)": 0.17, "ωB97M-V": 0.15, "spread": "0.06 eV (32%)"}, "vibrations": "calculated and estimated", "log10_prefactor_per_second_at_250_C": 13.1}, "log10_rate_of_the_fastest_reaction_per_site_per_second": {"r²SCAN+rVV10": [-6.7, -5.6, -4.8], "rev-vdW-DF2": [-8.7, -7.2, -6.1], "optB88-vdW": [-6.7, -5.5, -4.7], "HSE06-D3(BJ)": [-7.5, -6.2, -5.2], "ωB97M-V": [-6.3, -5.2, -4.4], "spread": [2.4, 2.0, 1.7]}, "other_reactions": [{"equation": "[C₂H₃O₂]* + TiCl₄ → Cl* + [C₂H₃O₂]TiCl₃, where the inhibitor's group is in square brackets", "doubts": ["Some of these results are doubtful; see the notes after them."], "r²SCAN+rVV10": {"top_eV": 0.49, "reaction_energy_with_the_by_product_in_the_gas_eV": 0.27}, "notes_on_the_results": {"doubts": ["Its saddle wasn't followed down to the reactants and the products.", "Its saddle is so flat that the precursor's and the reacting atoms' vibrations show no unstable mode, so it may be only a shoulder.", "In the learned potential its products didn't keep the equation's bonds while they lay together on the surface, so only their energy apart is given.", "Other bonds changed too, or an inhibitor was pushed up, and the energies include that."]}}]}}, "precursor_on_a_layer_with_one_molecule_missing": {"TiN(100)": {"cell": "1.78 nm², with 223 atoms in the slab and its layer, 2×2 k-points and a cutoff of 540 eV", "not_searched": ["The products of an attack at the O that anchors the inhibitor, with a ligand going to the face's Ti didn't keep their bonds as DFT relaxed them."], "whole_molecule": {"held_by": "bonding of its Cl to the face's Ti", "shortest_distances_Å": {"its Cl to the face's Ti": 2.58}, "height_of_its_Ti_above_the_undisturbed_layer's_highest_heavy_atom_Å": -0.1, "bader_charge_of_the_bound_molecule_e": -0.77, "binding_energy_eV": {"r²SCAN+rVV10": -1.93, "rev-vdW-DF2": -1.36, "optB88-vdW": -1.7, "spread": "0.57 eV (30%)"}, "vibrations": "estimated", "desorption": {"log10_prefactor_per_second_at_250_C": 18.2, "log10_rate_constant_per_second": {"r²SCAN+rVV10": [-4.1, 0.2, 3.0], "rev-vdW-DF2": [2.7, 5.7, 7.7], "optB88-vdW": [-1.4, 2.4, 4.9], "spread": [6.8, 5.5, 4.7]}}}, "fastest_reaction_by_r²SCAN+rVV10_at_250_C": {"equation": "TiCl₄ → TiCl₃* + Cl*", "doubts": ["Some of these results are doubtful; see the notes after them."], "sort": "scission of its Ti–Cl bond", "reaction_energy_eV": {"r²SCAN+rVV10": -1.59, "rev-vdW-DF2": -0.95, "optB88-vdW": -1.28, "spread": "0.64 eV (40%)"}, "vibrations": "from the clean face and estimated", "notes_on_the_results": {"doubts": ["A constrained structure stands in for its transition state, so its rate is rough. By r²SCAN+rVV10 at 250 °C its product mostly falls back, so its rate rests on the assumed further step, and would be higher if that is quicker.", "No top was located before its product, and none is given. A constrained structure beyond that product stands in for one in its rates, which would be about the same without it."]}}, "log10_rate_of_the_fastest_reaction_per_site_per_second": {"r²SCAN+rVV10": [-3.6, -2.8, -2.2], "rev-vdW-DF2": [-4.6, -5.0, -6.3], "optB88-vdW": [-4.6, -3.6, -3.6], "spread": [1.0, 2.2, 4.1]}}, "SiO₂": {"note": "These take the layer as given, though r²SCAN+rVV10 doesn't show it to stay at 150 or 250 or 350 °C.", "cell": "1.45 nm², with 121 atoms in the slab and its layer, 1×1 k-points and a cutoff of 540 eV", "whole_molecule": {"held_by": "bonding of its Ti to an inhibitor's O", "shortest_distances_Å": {"its Ti to an inhibitor's O": 2.12}, "height_of_its_Ti_above_the_undisturbed_layer's_highest_heavy_atom_Å": 0.6, "bader_charge_of_the_bound_molecule_e": -0.07, "binding_energy_eV": {"r²SCAN+rVV10": -0.86, "rev-vdW-DF2": -0.67, "optB88-vdW": -0.84, "HSE06-D3(BJ)": -0.83, "ωB97M-V": -0.87, "spread": "0.20 eV (23%)"}, "vibrations": "estimated", "desorption": {"log10_prefactor_per_second_at_250_C": 16.9, "log10_rate_constant_per_second": {"r²SCAN+rVV10": [6.4, 8.5, 9.8], "rev-vdW-DF2": [8.7, 10.3, 11.3], "optB88-vdW": [6.6, 8.6, 9.9], "HSE06-D3(BJ)": [6.7, 8.7, 10.0], "ωB97M-V": [6.3, 8.4, 9.7], "spread": [2.4, 1.9, 1.6]}}}, "fastest_reaction_by_r²SCAN+rVV10_at_250_C": {"equation": "O–H* + TiCl₄ → O–TiCl₃* + HCl", "sort": "exchange of its Cl with the face's O–H", "lengths_at_its_top_Å": {"O–H, parting": 1.29, "H–Cl, forming": 1.47, "Ti–O, forming": 1.92}, "barrier_eV": {"r²SCAN+rVV10": 0.96, "rev-vdW-DF2": 0.91, "optB88-vdW": 0.85, "HSE06-D3(BJ)": 0.9, "ωB97M-V": 1.05, "spread": "0.20 eV (21%)"}, "top_eV": {"r²SCAN+rVV10": 0.1, "rev-vdW-DF2": 0.24, "optB88-vdW": 0.01, "HSE06-D3(BJ)": 0.07, "ωB97M-V": 0.18, "spread": "0.23 eV (230%)"}, "reaction_energy_with_the_by_product_in_the_gas_eV": {"r²SCAN+rVV10": -0.09, "rev-vdW-DF2": -0.03, "optB88-vdW": -0.22, "HSE06-D3(BJ)": -0.25, "ωB97M-V": -0.22, "spread": "0.22 eV"}, "desorption_barrier_of_the_by_product_eV": {"r²SCAN+rVV10": 0.41, "rev-vdW-DF2": 0.36, "optB88-vdW": 0.44, "HSE06-D3(BJ)": 0.38, "ωB97M-V": 0.37, "spread": "0.08 eV (20%)"}, "vibrations": "calculated and estimated", "log10_prefactor_per_second_at_250_C": 13.1}, "log10_rate_of_the_fastest_reaction_per_site_per_second": {"r²SCAN+rVV10": [-0.4, -0.3, -0.2], "rev-vdW-DF2": [-2.0, -1.6, -1.3], "optB88-vdW": [0.7, 0.6, 0.5], "HSE06-D3(BJ)": [0.0, 0.0, 0.1], "ωB97M-V": [-1.4, -1.1, -0.9], "spread": [2.7, 2.2, 1.8]}, "other_reactions": [{"equation": "[C₂H₃O₂]* + TiCl₄ → Cl* + [C₂H₃O₂]TiCl₃, where the inhibitor's group is in square brackets", "doubts": ["Some of these results are doubtful; see the notes after them."], "r²SCAN+rVV10": {"top_eV": 0.58, "reaction_energy_with_the_by_product_in_the_gas_eV": 0.26}, "notes_on_the_results": {"doubts": ["Its saddle wasn't followed down to the reactants and the products."]}}]}}, "comparison": {"about": "These are calculated steps on ideal slabs, and no forecast of whether or where a film grows, even where the methods agree. A rule that we built on such steps called 22 of 50 published cases of selective deposition rightly (44%), where always saying “no selectivity” gets 25. What follows comes from the same states as the rates above. The precursor's uptake is how often an empty site gains it for at least a second. Where the bound molecule stays that long, every collision is assumed to count, less any that a calculated saddle before that state turns back. Otherwise it's the collisions times the chance of its likeliest reaction that leaves its central atom there. It has a range where a product can fall back or carry that atom off, or where the whole molecule, if it ignored its neighbours, would fill most sites but leaves within a second, as the further step that uses that state up takes a second or no time. Where r²SCAN+rVV10 has a by-product leave within that second, its calculated exit is the further step, and gives no range. By our own criterion the inhibitor stays where a lone molecule takes the layer's form within 100 s at 100 Pa, and then can't return to the gas within a second. A form that loses an H to a metal, or an acidic one to a bare metallic nitride's N or a metal's adsorbed O (whose hop to the metal is assumed), stays instead unless it's over 0.2 eV uphill in free energy, with that H adsorbed or gone as H₂ at 0.1 Pa, and always where we lack the H's energy. The layer is then taken to be complete, unless heat removes one of its molecules, or takes one over the top of a scission on a metal (other than a β hydrogen's), within a second, which may only thin it, and the precursor then has no rate. Nor has it where a form that wouldn't last crosses such a top, or loses one of two fragments other than H, sooner than it returns to the gas. Otherwise, where no form stays the surface is taken to be clean, though a few molecules may still break there, and where only another form does, whose layer wasn't calculated, the precursor has no rate. A layer is full by our own cut-off on what a further molecule gains, and a missing molecule's site is as it was before the inhibitor came. Further bonds, cross-links and reactions of a molecule's leftover ligands are left out, and only a few sorts of loss were searched. A form that has given off a by-product is assumed not to return, though on a hydroxylated oxide it might, by taking a neighbouring OH's proton.", "the_inhibitor's_fate": {"TiN(100)": {"note": "These leave out a possible way of decomposing, which wasn't searched.", "r²SCAN+rVV10": ["stays", "stays", "stays"], "rev-vdW-DF2": ["stays", "stays", "stays"], "optB88-vdW": ["stays", "stays", "stays"]}, "SiO₂": {"r²SCAN+rVV10": ["is thinned by heat", "is thinned by heat", "is thinned by heat"], "rev-vdW-DF2": ["is thinned by heat", "is thinned by heat", "is thinned by heat"], "optB88-vdW": ["is thinned by heat", "is thinned by heat", "is thinned by heat"], "HSE06-D3(BJ)": ["stays", "is thinned by heat", "is thinned by heat"], "ωB97M-V": ["is thinned by heat", "is thinned by heat", "is thinned by heat"]}}, "at_250_C": {"the inhibitor": "By r²SCAN+rVV10, on TiN(100) the inhibitor stays, and on SiO₂ it is thinned by heat. On TiN(100) the layer's form lasts only if the H that it loses is carried off. On TiN(100) the layer may decompose far sooner than calculated, by a scission that wasn't searched. On SiO₂ heat removes a better-held molecule of the layer in about 10^-3 s (C₂H₃O₂* + H* → AcOH, +1.6 eV), but that uses up the acidic H, and so only thins it. What that leaves can differ from the calculated gap. On SiO₂ H₂O removes a better-held molecule of the layer in very roughly 10^-2 s (C₂H₃O₂* + H₂O → AcOH + OH*, +0.1 eV). What that leaves can differ from the calculated gap."}}}